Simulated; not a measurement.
{"film": "amorphous In₂O₃", "defect": "one added H", "method": "Plane-wave PAW DFT in VASP 6.6.1, with the potentials In_d, Ga_d_GW, Zn, O and H, at 450 eV, in a periodic amorphous cell of about 72 metal atoms, made self-consistent at the one k-point (¼, ¼, ¼). Each run begins with a rough one in PBEsol, which in a charged cell gives a BRMIX warning, as it starts from neutral atoms. Every run is a single point at a structure that r²SCAN relaxed in our DFT code, in a cell that a learned potential had quenched. A defect's structure is a minimum from a search about one site. It needn't be the lowest there, nor its charge the stable one. The cell has one defect for about 100 O, and a uniform background cancels any charge. Its O are matched to the perfect film's by the least movement, which also names any vacant site, and a distance from the defect is from the nearest of that site and its H. r²SCAN and LAK are meta-GGAs, and HSE06 is a screened hybrid. A quadrupole coupling, as NMR sees it, is C_Q = eQV_zz/h, where V_zz is the largest principal value in size of the electric field gradient at the nucleus, with the atoms at rest and no spin. η is that tensor's asymmetry, from 0 to 1, and near 1 the sign of C_Q means little. Q is 2.85783 for ²H, −25.58 for ¹⁷O, 772 for ¹¹⁵In, 107 for ⁷¹Ga and 122 for ⁶⁷Zn, in mb (Pyykkö, Mol. Phys. 116, 1328, 2018), the last good to 8%. The cores are frozen, so their polarisation is left out. The atoms described are any H, any hydroxyl's O, the nearest metal to any H on metal and, where electrons are trapped, the nearby metal or pair of metals whose spheres gain most s electrons in r²SCAN. Beside an H, those must also match the metals that hold the electrons in our DFT code. If that leaves no O or no metal, the most changed one is added, which is that within 4 Å whose 1s level the defect moves most, up or down. In, Ga and Zn count as bonded to O within 2.65, 2.35 and 2.5 Å, and to H within 2.45, 2.2 and 2.25, and H to O within 1.3.", "film's_making": "The film is modelled by 7 cubic, periodic and stoichiometric cells of 180 atoms, with no surface and no hydrogen of their own. A learned potential cooled each from a melt, at 30 K/ps from 1,900 to 700 K, at no pressure. Most compositions were cooled more slowly, but those like this one then tend to crystallise. 5 more of this film's cells were dropped for beginning to crystallise. r²SCAN relaxed the cells to zero pressure, though a cube keeps a shear stress of about 1 GPa, and aged them: it put a vacancy (neutral, and +2) or a proton at each O, or a hydride beside each metal atom, relaxed, undid that and relaxed again, and kept any form that was over 0.04 eV lower with no O–O or metal–metal bond. A wider search can still find lower ones. A sputtered or ALD film isn't made so, and its structure may differ.", "known_errors": "Against PySCF's r²SCAN with all electrons in 11 small molecules, the gradients at In, Ga and Zn were on average 10 to 12% too small with the usual potentials, and 2 to 4% with semicore ones, which free the next s and p shells. With either they were about 4% too small at O, and 3% too large at H. In four cells of amorphous InGaZnO₄, semicore potentials raised In's by 10%, Ga's by 9% and Zn's by 4%. No value here is corrected for that. In five defects' cells with the usual potentials, a cutoff of 600 eV or four k-points moved an element's in r²SCAN by under 1% on average. No larger cell was tried, and no second code has repeated a film.", "lab_check": "Against seven measured couplings of Zn, Ga and O in crystalline oxides and hydroxides, r²SCAN's median miss was 20%, which misses our bar of 15%, LAK's 20% and HSE06's 18%. r²SCAN's were 20 to 26% too small at three Ga, 43% at the one Zn, and up to 17% too large at three O. With semicore potentials, which we tried afterwards, its median miss was 18%. We found none at In or H, or in a film.", "series": "Quadrupole couplings: added H atoms in amorphous In₂O₃", "cell": {"name": "cell 1, site 115", "atoms_with_no_defect": "In72 O108", "side_Å": 13.46, "film's_density_g/cm³": 6.77}, "charge": "−1", "hydrogen_is": "a hydroxyl", "atoms_within_4_Å_of_the_defect_or_described_below,_by_their_numbers_in_this_cell,_xyz_in_Å": "H 180: 0.00 0.00 0.00; O 162: -0.24 0.39 -0.86; O 108: 1.13 0.68 1.70; O 175: -0.85 -1.72 1.73; O 91: 1.68 -2.09 -0.20; In 4: -1.50 2.20 -0.49; In 37: 1.43 1.30 -2.12; In 50: 2.69 -0.57 0.92; In 16: -1.48 -0.56 -2.49; O 100: -2.58 1.35 1.15; O 115: 2.99 0.85 -0.60; In 15: 0.10 -0.60 3.16; In 20: 0.59 -3.13 1.21; O 127: 0.27 3.01 -1.65; O 167: -0.31 3.39 0.87; O 72: -2.98 -1.50 -1.12; O 118: -2.86 1.12 -1.80; O 147: 1.84 -1.76 2.52; O 106: -0.08 0.57 -3.58; O 130: 2.24 -0.66 -2.78; O 76: -0.71 -2.64 -2.44; In 38: 0.97 2.60 2.44; In 29: -3.72 -0.24 0.46; In 2: 1.44 -2.92 -2.06; In 13: 3.17 -3.39 -4.35", "about_this_form": ["This form is a minimum in r²SCAN, but not in HSE06. Relaxing it in HSE06 in our DFT code led to another structure, with a move of 1.1 Å and a formation energy about 0.7 eV lower. All values here, HSE06's included, are at r²SCAN's structure.", "In r²SCAN this form's highest filled level lies over the conduction edge or within 0.3 eV of it, so in a larger cell the band may take its electrons.", "Its H is bonded as at charge +1, and metals nearby trap the two further electrons. Except in Ga-rich films with no In, such forms nearly always lie over their site's form at +1 in HSE06, even with the Fermi level at the conduction edge.", "The film doesn't go back once this defect is undone, so its changes include a lasting rearrangement."], "nuclei": [{"nucleus": "²H of atom 180", "is": "a hydroxyl's H", "neighbours_(and_how_many_O_each_metal_has)": "nearest O at 0.973 and 2.15 Å; its O has In at 2.23 Å (6 O), In at 2.26 Å (6 O), In at 2.29 Å (6 O)", "C_Q_MHz": {"r²SCAN": 0.277, "LAK": 0.278, "HSE06": 0.279}, "η": {"r²SCAN": 0.03, "LAK": 0.04, "HSE06": 0.03}}, {"nucleus": "¹⁷O of atom 162", "is": "a hydroxyl's O", "neighbours_(and_how_many_O_each_metal_has)": "In at 2.23 Å (6 O), In at 2.26 Å (6 O), In at 2.29 Å (6 O); H at 0.973 Å", "from_the_defect_Å": 0.97, "in_the_perfect_film": "In at 2.09 Å (4 O), In at 2.19 Å (6 O), In at 2.22 Å (5 O)", "moved_from_there_Å": 3.42, "in_the_perfect_film_in_r²SCAN": {"C_Q_MHz": -2.99, "η": 0.27}, "C_Q_MHz": {"r²SCAN": -5.67, "LAK": -5.88, "HSE06": -5.7}, "η": {"r²SCAN": 0.05, "LAK": 0.05, "HSE06": 0.05}}, {"nucleus": "¹¹⁵In of atom 2", "is": "a metal with a share of the trapped electrons", "neighbours": "O at 2.05, 2.20, 2.30 and 2.50 Å; nearest metal In at 2.90 Å", "from_the_defect_Å": 3.86, "in_the_perfect_film": "O at 2.00, 2.05, 2.18, 2.23 and 2.50 Å; nearest metal In at 3.34 Å", "moved_from_there_Å": 0.35, "s_electrons_gained_in_r²SCAN": 0.14, "in_the_perfect_film_in_r²SCAN": {"C_Q_MHz": -390, "η": 0.17}, "C_Q_MHz": {"r²SCAN": -340, "LAK": -358, "HSE06": -362}, "η": {"r²SCAN": 0.33, "LAK": 0.32, "HSE06": 0.32}}, {"nucleus": "¹¹⁵In of atom 13", "is": "a metal with a share of the trapped electrons", "neighbours": "O at 2.18, 2.22, 2.24, 2.32 and 2.36 Å; nearest metal In at 2.90 Å", "from_the_defect_Å": 6.36, "in_the_perfect_film": "O at 2.09, 2.15, 2.18, 2.21, 2.22 and 2.24 Å; nearest metal In at 2.96 Å", "moved_from_there_Å": 0.32, "s_electrons_gained_in_r²SCAN": 0.08, "in_the_perfect_film_in_r²SCAN": {"C_Q_MHz": -93, "η": 0.68}, "C_Q_MHz": {"r²SCAN": -114, "LAK": -112, "HSE06": -117}, "η": {"r²SCAN": 0.74, "LAK": 0.95, "HSE06": 0.83}}], "other_atoms_within_4_Å": {"columns": "the atom (and its neighbours), its distance from the defect in Å, C_Q in MHz in the perfect film in r²SCAN, the same here in r²SCAN, LAK and HSE06, and η here in r²SCAN", "rows": ["O 108 (In3, was In4) 2.15 1.02 3.95 3.63 4.19 0.42", "O 175 (In3, was In4) 2.59 2.32 -2.21 -2.08 -2.33 0.55", "O 91 (In3) 2.69 5.29 5.22 4.76 5.55 0.34", "In 4 (6 O, was 5 O) 2.71 381 146 146 155 0.74", "In 37 (6 O, was 5 O) 2.87 178 110 109 115 0.90", "In 50 (6 O, was 5 O) 2.90 -229 -168 -166 -176 0.72", "In 16 (6 O, was 5 O) 2.95 102 -126 -126 -133 0.49", "O 100 (In3) 3.14 4.30 4.10 3.68 4.40 0.16", "O 115 (In4, was In3) 3.17 4.96 3.19 -3.02 3.41 0.97", "In 15 (5 O, was 6 O) 3.22 -168 -212 -209 -223 0.96", "In 20 (5 O, was 6 O) 3.41 104 224 222 235 0.43", "O 127 (In4) 3.45 -2.07 2.61 2.51 2.71 0.77", "O 167 (In4) 3.51 1.58 1.27 1.12 1.37 0.88", "O 72 (In4, was In3) 3.51 4.80 -3.12 -2.87 -3.30 0.60", "O 118 (In4, was In3) 3.56 4.35 -2.07 -1.91 -2.22 0.89", "O 147 (In4) 3.58 -1.59 2.90 2.75 2.99 0.75", "O 106 (In4) 3.62 2.43 2.02 1.88 2.17 0.46", "O 130 (In4) 3.63 2.20 -3.10 -2.97 -3.37 0.55", "O 76 (In4) 3.67 2.34 -1.72 -1.50 -1.78 0.85", "In 38 (6 O) 3.69 246 311 310 327 0.44", "In 29 (5 O) 3.75 297 -164 -162 -174 0.36"]}, "run_times": ["r²SCAN ground state, with core levels and field gradients, in VASP, 2 runs (180 to 181 atoms): 614 to 620 s each on 16 vCPUs (AMD EPYC, Intel Xeon).", "LAK ground state, with core levels and field gradients, in VASP (181 atoms): 708 s on 16 vCPUs (Intel Xeon).", "HSE06 ground state, with core levels and field gradients, in VASP (181 atoms): 2,523 s on 16 vCPUs (Intel Xeon)."]}